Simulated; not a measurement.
{"formula": "InVTe3", "space_group": "P2_1/m", "property": "effective masses", "method": {"name": "r²SCAN+rVV10 without spin–orbit coupling or phonons, as the bare bands' conductivity masses, averaged over each edge's carriers at 300 K", "program": "The DFT code and BoltzTraP2 26.3.1", "known_error": "We have no test on magnets, whose masses depend strongly on the functional."}, "notes": ["A carrier's mass is the harmonic mean over directions.", "The distance to the next band is the least at one k-point, among the states within 0.1 eV of the edge.", "Spin–orbit coupling on its heavy atoms can change the masses markedly.", "The moments are held in their order, which a real crystal may have lost at 300 K. Another order, even of nearly the same energy, can halve or double a heavy mass.", "The remaining notes are on the crystal's structure and ground state.", "Without a U, the gap in r²SCAN+rVV10 of a compound with moments on an open d shell can be several times too narrow.", "r²SCAN+rVV10 can choose the wrong magnetic order, or give one to a crystal that really has none."], "caution": "Some of these results are doubtful; see the notes after them.", "structure": {"cell": {"a": 7.367, "b": 4.179, "c": 9.494, "beta": 94.15}, "sites": [["In", "2e", 0.1745, 0.25, 0.4026], ["V", "2e", 0.4158, 0.25, 0.871], ["Te", "2e", 0.0699, 0.25, 0.6886], ["Te", "2e", 0.5239, 0.25, 0.3199], ["Te", "2e", 0.7474, 0.25, 0.9879]], "relaxed_in": "r²SCAN+rVV10", "starting_structure": "a calculated one from the Alexandria database"}, "values": {"electron_mass_mₑ": 0.33, "electron_masses_by_direction_mₑ": {"at 15° from a": 0.21, "along b": 0.4, "at 15° from the normal to the ab plane": 0.56}, "electron_density_of_states_mass_mₑ": 0.51, "effective_density_of_conduction_states_at_300_K_per_cm3": 9.1e+18, "distance_to_the_next_conduction_band_of_its_spin_eV": 0.03, "hole_mass_mₑ": 1.6, "hole_masses_by_direction_mₑ": {"at 4° from [10−1]": 1.1, "along b": 1.6, "at 11° from [101]": 3.4}, "hole_density_of_states_mass_mₑ": 1.7, "effective_density_of_valence_states_at_300_K_per_cm3": 5.4e+19, "distance_to_the_next_valence_band_of_its_spin_eV": 0.08}, "ground_state": {"method": "r²SCAN+rVV10", "program": "dft", "energy_above_hull_meV_per_atom": 55, "magnetic_order": "antiferromagnetic"}, "notes_on_the_results": {"notes": ["The gap of these bands, 0.39 eV, is well under HSE06's, 0.72, but HSE06 can overstate the gaps of such compounds, so either may be the nearer.", "The real crystal may be a metal, without these band edges.", "The magnetic cell is twice as large as the crystal's primitive cell. That folds the bands, so the next band can be the same one, brought from another wavevector."]}, "run_times": {"this_property": ["r²SCAN+rVV10 single point with band energies, 6 runs (20 atoms, 160 k-points, spin-polarised): from 58 s (bands at 30 k-points) to 2.7 min (bands at 320 k-points) on 16 vCPUs, summing to 13 min.", "BoltzTraP2, band interpolation and Boltzmann transport (20 atoms, 18 bands, 724 irreducible k-points): 24 s on 4 vCPUs (AMD EPYC).", "Together these used 3.5 vCPU-hours."]}}